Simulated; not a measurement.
{"formula": "YNb3(PO4)6", "space_group": "R3", "property": "piezoelectric response", "method": {"name": "r²SCAN, from the Berry phases and stresses of strained cells, the Born charges and the vibrations at Γ, at 0 K", "program": "dft", "known_error": "In our tests of r²SCAN on three crystals like wurtzite, d₃₃ was 2 to 20% from the measured one, and a soft crystal's coefficients, or those whose electrons' and atoms' parts largely cancel, can be much further off."}, "notes": ["The coefficients are the independent ones of one domain, in Voigt's notation, with x along a and y in the plane of a and b. e is for a held strain, and d for a free crystal. Both change sign in the inverted crystal.", "The remaining notes are on the crystal's structure and ground state.", "In a wide-gap oxide of Ti, V, Nb, Ta, Mo or W, the gap in r²SCAN is typically 0 to 15% below the measured edge of absorption, by our tests."], "caution": "Some of these results are doubtful; see the notes after them.", "structure": {"cell": {"a": 8.778, "c": 22.392}, "sites": [["Y", "3a", 0, 0, -0.0001], ["Nb", "3a", 0, 0, 0.222], ["Nb", "3a", 0, 0, 0.5038], ["Nb", "3a", 0, 0, 0.7222], ["P", "9b", 0.0475, 0.3802, 0.7804], ["P", "9b", 0.0708, 0.6871, 0.2799], ["O", "9b", 0.0126, 0.1974, 0.4593], ["O", "9b", 0.0284, 0.8375, 0.2734], ["O", "9b", 0.0532, 0.2074, 0.7702], ["O", "9b", 0.055, 0.2235, 0.0607], ["O", "9b", 0.1546, 0.7287, 0.6171], ["O", "9b", 0.1587, 0.4705, 0.8367], ["O", "9b", 0.1749, 0.6983, 0.2236], ["O", "9b", 0.1905, 0.7279, 0.3352]], "relaxed_in": "r²SCAN", "starting_structure": "a guess, made by putting other elements into another crystal's structure, and relaxing or resizing it with learned potentials"}, "values": {"largest_longitudinal_e_C_per_m2": 0.14, "largest_longitudinal_d_pC_per_N": 1.1, "largest_shear_d_pC_per_N": 2.1, "size_of_hydrostatic_d_pC_per_N": 1.8, "largest_longitudinal_g_mV_m_per_N": 11.5, "largest_thickness_coupling_k2_percent": 0.2, "largest_shear_thickness_coupling_k2_percent": 0.2, "largest_clamped_film_e31f_C_per_m2": 0.16, "largest_harvesting_figure_GPa": 0.27, "e_C_per_m2": {"e11": -0.07, "e14": 0.05, "e15": 0.03, "e22": 0.04, "e31": 0.16, "e33": 0.05}, "d_pC_per_N": {"d11": -0.6, "d14": 0.7, "d15": 0.5, "d22": 0.4, "d31": 1.3, "d33": -0.8}, "elastic_constants_GPa": {"C11": 123, "C12": 29.6, "C13": 39.8, "C33": 61.9, "C44": 48.0, "C14": -13.7, "C15": 1.4}}, "ground_state": {"method": "r²SCAN", "program": "dft", "energy_above_hull_meV_per_atom": 0, "magnetic_order": "none"}, "notes_on_the_results": {"notes": ["The longitudinal e is largest in size along (x, y, z) = (0.29, 0.83, 0.48), at +0.14 C/m². Of that, 0.00 comes from the electrons with the atoms held, and +0.14 from the atoms' shifts, to which the vibration at 323 cm⁻¹ (69% O and 27% Nb, by kinetic energy) gives +0.17.", "A plate's most nearly longitudinal thickness vibration has a coupling k² of up to 0.2%, with the plate's normal along (x, y, z) = (0.38, 0.72, 0.58). Along it, the static permittivity with the cell held is 10.9, and the stiffness against stretching is 122 GPa. A shear thickness vibration's k² is up to 0.2%, with the normal along (x, y, z) = (0.80, 0.56, 0.20). Its motion is along (x, y, z) = (−0.56, 0.73, 0.40), with an e of 0.09 C/m² in size and a stiffness at zero field of 52.8 GPa. The static permittivity along that normal is 11.0.", "In a film that its substrate holds in the plane, the transverse coefficient e₃₁,f, which is the charge on its faces for a stretch in the plane, is up to 0.16 C/m² in size, with the film's normal along (x, y, z) = (−0.19, 0.56, 0.81). With that normal, e₃₁,f is +0.16 C/m² for a stretch along (x, y, z) = (0.75, 0.61, −0.25), against +0.03 for one across that. Of the +0.16, +0.09 comes from the electrons with the atoms held, and +0.07 from the atoms' shifts, to which the vibration at 177 cm⁻¹ (67% O, 16% Nb and 16% P, by kinetic energy) gives +0.14. The harvesting figure e₃₁,f²/ε is up to 0.27 GPa, with the normal along (x, y, z) = (−0.18, 0.55, 0.81), where the film's relative permittivity is 10.8.", "In size, the largest longitudinal d is 1.1 pC/N, along (x, y, z) = (0.31, 0.88, 0.36). The largest voltage coefficient g of a plate with electrodes on its faces, which is d over the free crystal's permittivity, both along its normal, is 11.5 mV m/N, along (x, y, z) = (0.31, 0.88, 0.36). The largest shear coefficient of any cut is 2.1 pC/N in size, with the field along (x, y, z) = (0.27, 0.56, 0.79), and the shear in a plane that contains the field. The hydrostatic coefficient, which is the polarisation that an equal pressure on all sides gives, is 1.8 pC/N in size. For a field along the polar axis, in whichever sense gives the larger result, the least of the three principal strain coefficients is −0.8 pC/N. That is no further from zero than its error of 0.8 pC/N, so its sign isn't settled."]}, "run_times": {"this_property": ["r²SCAN DFPT Γ-point phonons, permittivity and Born charges with their ground state (34 atoms, 25 k-points, further k-points of its own for the field's response): 4.9 min on 16 vCPUs (Intel Xeon).", "r²SCAN single point with Berry-phase polarisation (34 atoms, 3×3×3 k-mesh): 26 s on 4 vCPUs (Intel Xeon).", "r²SCAN single point with Berry-phase polarisation, 4 runs (34 atoms, 3×3×3 k-mesh): 10 to 19 s each on 16 vCPUs, summing to 59 s.", "Together these used 96 vCPU-minutes."]}}